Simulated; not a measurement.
{"formula": "KTiVCl6", "space_group": "C2/c", "property": "relaxed structure and formation energy", "method": {"name": "r²SCAN+U+rVV10 (U = 1.4 eV on Ti and 1 eV on V)", "program": "dft", "known_error": "On oxides and halides with a U in our tests, it missed measured formation enthalpies by 0.03 eV per atom and volumes by 2% on average. Its competing phases and elements may have used any of our builds. Put on one zero, their energies agreed within 0.13 meV per atom in nine of ten, but about one magnetic run in fifty ended in another state."}, "notes": ["A learned potential took the relaxation's first steps, and DFT finished it. No distortion of lower symmetry was looked for, except any that an order of spins or orbitals brings, so the crystal may be unstable against one.", "The hull is built from a list of measured and predicted phases of these elements, in the same method. Most of those were relaxed by a learned potential and then loosely by DFT, which in a few left the potential's cell as it was.", "The energies of the metals with a U, and of O₂, F₂ and Cl₂, each have a shift that is fitted to measured formation enthalpies.", "A label such as Cl1 counts that element's sites, in the structure's order.", "The crystal's structure is within 0.1 Å of space group P-31c.", "The formation energy is relative to bcc K, Ti's fitted energy, V's fitted energy and Cl₂'s fitted energy.", "Our list of phases has no other structure of this formula, so none was compared.", "Its gap is called direct or indirect in the zone of the magnetic cell, which is twice as large as the crystal's primitive cell and folds its bands.", "In our tests on five chlorides and bromides, the gap in r²SCAN with a U was up to 1.5 eV too narrow.", "r²SCAN+U+rVV10 can choose the wrong magnetic order, or give one to a crystal that really has none.", "With a U, an order of the d orbitals can distort a crystal far more than it really does."], "caution": "Some of these results are doubtful; see the notes after them.", "values": {"formation_energy_eV_per_atom": -1.892, "energy_above_hull_meV_per_atom": 10, "band_gap_eV": 1.29, "gap_is_direct": false, "least_direct_gap_eV": 1.31, "density_g_per_cm3": 2.43, "volume_Å3_per_atom": 26.57, "magnetic_order": "antiferromagnetic", "kind_of_order_is_decided_in_this_method": true, "net_moment_μB_per_formula_unit": 0.0, "dimensions_of_bonding": 3, "is_polar": false, "nearest_neighbours_Å": {"Ti–Cl": 2.43, "V–Cl": 2.48, "K–Cl": 3.06}, "neighbours": {"K": "6 Cl (2 at 3.06, 2 at 3.07 and 2 at 3.08 Å) [KCl₆ octahedron, angles 82 to 98°]", "Ti": "6 Cl (2 at 2.43, 2 at 2.44 and 2 at 2.45 Å) [TiCl₆ octahedron, angles 84 to 96°]", "V": "6 Cl (2 at 2.48 and 4 at 2.49 Å) [VCl₆ octahedron, angles 82 to 97°]", "Cl1": "1 Ti at 2.44 Å, 1 V at 2.49 Å (Ti–Cl–V 97°) and 1 K at 3.07 Å", "Cl2": "1 Ti at 2.43 Å, 1 V at 2.49 Å (Ti–Cl–V 97°) and 1 K at 3.08 Å", "Cl3": "1 Ti at 2.45 Å, 1 V at 2.48 Å (Ti–Cl–V 96°) and 1 K at 3.06 Å"}, "shortest_distances_of_other_pairs_Å": {"Ti–V": 3.68}, "lowest_mixture_of_other_formulas": [{"formula": "K3TiCl6", "space_group": "P2_1/c", "share_of_atoms": 0.37, "formation_energy_eV_per_atom": -2.157, "structure_is_from": "the Materials Project"}, {"formula": "VCl2", "space_group": "P-3m1", "share_of_atoms": 0.333, "formation_energy_eV_per_atom": -1.623, "structure_is_from": "the Materials Project"}, {"formula": "TiCl3", "space_group": "P-1", "share_of_atoms": 0.296, "formation_energy_eV_per_atom": -1.898, "structure_is_from": "the Materials Project"}], "energy_above_that_mixture_meV_per_atom": 10}, "structure": {"cell": {"a": 6.388, "b": 11.07, "c": 13.529, "beta": 90.05}, "sites": [["K", "4a", 0, 0, 0], ["Ti", "4e", 0, 0.3337, 0.25], ["V", "4e", 0, 0.6687, 0.25], ["Cl", "8f", 0.1333, 0.4982, 0.3527], ["Cl", "8f", 0.1778, 0.1856, 0.3526], ["Cl", "8f", 0.1872, 0.1823, 0.8544]], "relaxed_in": "r²SCAN+U+rVV10 (U = 1.4 eV on Ti and 1 eV on V)", "before_relaxation": {"source": "a calculated one from the Alexandria database", "space_group": "P-31c", "cell": {"a": 6.359, "c": 14.262}, "sites": [["K", "2b", 0, 0, 0], ["Ti", "2c", "1/3", "2/3", 0.25], ["V", "2d", "2/3", "1/3", 0.25], ["Cl", "12i", 0.0005, 0.3658, 0.152]]}}, "notes_on_the_results": {"notes": ["The crystal's relaxation began in space group P-31c with 18 atoms in the primitive cell, and didn't keep that symmetry.", "Through its 6 Cl, Ti shares edges with 3 V. Through its 6 Cl, V shares edges with 3 Ti. That count leaves out K.", "Occupations of the d shells' natural orbitals, out of 1 for each spin, with U = 1.4 eV on Ti and 1 eV on V: Ti, majority 0.99, 0.27, 0.24, 0.11, 0.10 and minority 0.22 × 2, 0.09, 0.08, 0.06; V, majority 0.99, 0.98 × 2, 0.16 × 2 and minority 0.13 × 2, 0.04, 0.03 × 2.", "The electrons with a U may settle in several states, and this is the lowest that a search found in this cell. The orbitals with a U have less symmetry than the starting structure, and the atoms were free to follow."]}, "run_times": {"relaxation_and_ground_state": ["The learned potential PET-OMat, first guess at the structure, which DFT may not use (18 atoms): 8 s on 4 vCPUs (Intel Xeon).", "r²SCAN+U+rVV10 single point, 10 runs (18 atoms): from 22 s (16 k-points, spin-polarised, light settings) to 38 s (18 k-points, spin-polarised, light settings) on 4 vCPUs (Intel Xeon), summing to 5.2 min.", "r²SCAN+U+rVV10 single point, 20 runs (spin-polarised): from 8 s (18 atoms, 24 k-points) to 37 s (36 atoms, 48 k-points) on 16 vCPUs, summing to 5.8 min.", "r²SCAN+U+rVV10 search for the lowest filling of the orbitals, 2 runs (18 atoms, 9 k-points, spin-polarised, light settings): 12 to 15 min each on 4 vCPUs (Intel Xeon).", "r²SCAN+U+rVV10 search for the lowest filling of the orbitals (36 atoms, 4 k-points, spin-polarised, light settings): 25 s on 16 vCPUs (Intel Xeon).", "r²SCAN+U+rVV10 relaxation, 5 runs (18 atoms, spin-polarised): from 28 s (24 k-points, 3 steps) to 82 s (24 k-points, 8 steps) on 16 vCPUs (Intel Xeon), summing to 3.6 min.", "r²SCAN+U+rVV10 single point with band energies, 2 runs (36 atoms, 48 k-points, spin-polarised): 86 s (bands at 44 k-points) and 1.7 min (bands at 47 k-points) on 16 vCPUs (Intel Xeon).", "Together these used 5.6 vCPU-hours."]}}